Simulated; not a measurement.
{"formula": "Sr2CuWO6", "space_group": "C2/m", "property": "band gap and magnetic moments under pressure", "method": {"name": "r²SCAN, from cells of slightly less and more volume with the shape and atoms relaxed, at 0 K", "program": "dft", "known_error": "In our tests of r²SCAN on nine mostly stiff crystals without moments, the gap's dE/d ln V was on average 1.0 eV from the measured one and its dE/dP 7 meV per GPa, though a soft crystal's error per GPa can be many times that, and those tests say nothing of a magnet's slopes."}, "notes": ["The slopes leave out spin–orbit coupling, which can change them.", "The remaining notes are on the crystal's structure and ground state.", "r²SCAN can choose the wrong magnetic order, or give one to a crystal that really has none."], "caution": "Some of these results are doubtful; see the notes after them.", "values": {"gap_slope_with_pressure_meV_per_GPa": -37.6, "gap_slope_with_log_volume_eV": 4.74, "least_direct_gap_slope_with_log_volume_eV": 4.31, "log_moment_slope_with_log_volume": 0.14, "hydrostatic_bulk_modulus_GPa": 126}, "structure": {"cell": {"a": 10.057, "b": 5.43, "c": 5.466, "beta": 122.98}, "sites": [["Sr", "4i", 0.2503, 0, 0.7395], ["Cu", "2a", 0, 0, 0], ["W", "2d", 0, 0.5, 0.5], ["O", "4i", 0.2774, 0, 0.2181], ["O", "8j", 0.0315, 0.2517, 0.2853]], "relaxed_in": "r²SCAN", "starting_structure": "a calculated one from the Alexandria database"}, "ground_state": {"method": "r²SCAN", "program": "dft", "energy_above_hull_meV_per_atom": 27, "band_gap_eV": 1.25, "band_gap_with_spin_orbit_eV": 1.24, "magnetic_order": "antiferromagnetic"}, "notes_on_the_results": {"notes": ["With 2% less and more volume (steps of 0.02 in ln V), and the shape and atoms relaxed, in the same magnetic order, the pressure changes by +2.70 and −2.35 GPa, which is a bulk modulus of 126 GPa. Each 1% of volume changes a by 0.49%, b by 0.19% and c by 0.12%, and the angles too.", "The r²SCAN gap changes by −99 meV when squeezed and by +91 meV when stretched, so dE/d ln V is 4.74 eV and dE/dP is −37.6 meV per GPa.", "The least direct gap changes by −90 meV when squeezed and by +83 meV when stretched, so its dE/d ln V is 4.31 eV and its dE/dP is −34.1 meV per GPa.", "The integral of the spin density's size, which is 0.10 μB per atom, changes by −0.27% when squeezed and by +0.29% when stretched, so d ln m/d ln V is 0.14.", "A small strain leads to a lower energy, so the structure may be unstable, and these results are for it with its symmetry kept.", "The remaining notes are on the crystal's structure and ground state.", "Without a U, the gap in r²SCAN of a compound with moments on an open d shell can be several times too narrow."]}, "run_times": {"this_property": ["r²SCAN relaxation in a fixed cell, 9 runs (20 atoms, 192 k-points, spin-polarised): from 28 s (4 steps) to 89 s (5 steps) on 16 vCPUs, summing to 9.8 min.", "r²SCAN single point with band energies, 3 runs (20 atoms, 192 k-points, bands at 64 k-points, spin-polarised): 28 to 79 s each on 16 vCPUs (Intel Xeon), summing to 2.6 min.", "Together these used 3.3 vCPU-hours."]}}